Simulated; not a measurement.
{"formula": "NaNiF4", "space_group": "P2_1/c", "property": "refractive index and optical absorption", "method": {"name": "r²SCAN+U by independent particles, moved to HSE06's gap, without excitons, local fields, phonons or spin–orbit coupling", "program": "dft", "known_error": "We have no test on magnets, and in our tests on 54 other crystals with direct gaps over 1.2 eV, it missed the refractive index measured below the gap by 3% on average."}, "notes": ["The onsets share the error of HSE06's gap. In our tests on 44 magnetic insulators of 3d metals, HSE06 missed the measured gap, mostly an edge of absorption, by 0.7 eV on average, and was usually too wide.", "The remaining notes are on the crystal's structure and ground state.", "In our tests on five chlorides and bromides, the gap in r²SCAN with a U was up to 1.5 eV too narrow. We have tested no fluoride, whose gap may be several eV too narrow.", "r²SCAN+U can choose the wrong magnetic order, or give one to a crystal that really has none."], "caution": "Some of these results are doubtful; see the notes after them.", "structure": {"cell": {"a": 5.648, "b": 4.817, "c": 5.487, "beta": 106.75}, "sites": [["Na", "2a", 0, 0, 0], ["Ni", "2d", 0.5, 0, 0.5], ["F", "4e", 0.1934, 0.136, 0.4011], ["F", "4e", 0.3895, 0.7218, 0.6681]], "relaxed_in": "r²SCAN+U (U = 2.4 eV on Ni)", "starting_structure": "a calculated one, made by putting other elements into a structure from the Materials Project or the Crystallography Open Database and relaxing it with the learned potential PET-OMat"}, "values": {"refractive_index_at_long_wavelengths": 1.65, "electronic_permittivity": 2.73, "refractive_index_at_589_nm": 1.72, "refractive_index_at_589_nm_by_polarisation": {"at 46° from c": 1.66, "along b": 1.74, "at 30° from a": 1.76}, "birefringence_at_long_wavelengths": 0.079, "birefringence_at_589_nm": 0.095, "abbe_number": 10, "onset_of_direct_absorption_at_1_per_μm_eV": 3.26, "onset_above_band_gap_eV": 0.02, "onset_of_direct_absorption_at_10_per_μm_eV": 3.28, "direct_absorption_at_589_nm_per_μm": 0, "efficiency_of_an_ideal_solar_cell_0.5_μm_thick_by_direct_absorption_percent": 2.5}, "ground_state": {"method": "r²SCAN+U", "program": "dft", "energy_above_hull_meV_per_atom": 14, "magnetic_order": "ferromagnetic", "kind_of_order_is_decided_in_this_method": false}, "notes_on_the_results": {"notes": ["Every transition is moved up by 1.67 eV, which makes the least direct gap 3.26 eV, as in HSE06. The band gap in HSE06 is 3.24 eV, and without phonons nothing is absorbed between the two.", "The transition across r²SCAN+U's least direct gap, at Γ, is forbidden or nearly so: its Kane energy 2|p|²/m is under 0.01 eV. No transition at that point up to 3.0 eV higher has a mean Kane energy of 1 eV. But absorption is strong just above that gap, so the transition across the least direct gap doesn't describe the edge.", "Some polarisation reaches 1 per μm at 3.26 eV, and at 3.89 eV all of them do, a spread of 0.63 eV. The first polarisation lies at 6° from c and the last at 28° from a, 85° apart.", "Up to 10 eV, the mean ε₂, smoothed by 0.1 eV, has peaks of 1.8 at 3.7 eV, 4.2 at 6.2 eV, 2.2 at 7.8 eV and 1.6 at 8.6 eV.", "The shift exceeds the gap that it corrects, so the strength of the absorption near the edge is uncertain. Where that absorption is strong, the index is uncertain too, even at long wavelengths. In a magnet one shift for all transitions is crude, and those within an ion's own shell, which colour many such crystals, are missing.", "The remaining notes are on the crystal's structure and ground state.", "The magnetic order is undecided, since the lowest states are too close to rank with confidence."]}, "run_times": {"this_property": ["HSE06 single point with band energies (12 atoms, 75 k-points, bands at 8 k-points, spin-polarised): 34 s on 16 vCPUs (Intel Xeon).", "r²SCAN+U single point with independent-particle optics (12 atoms, 288 k-points, 144-point k-mesh for the optics, 99 bands, k·p interpolation between the k-points, spin-polarised): 50 s on 16 vCPUs (Intel Xeon).", "r²SCAN+U single point with independent-particle optics (12 atoms, 288 k-points, 1 k-point for the optics, 27 empty bands, spin-polarised): 25 s on 16 vCPUs (AMD EPYC).", "Together these used 29 vCPU-minutes."]}}